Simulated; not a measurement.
{"formula": "BaGeN2", "space_group": "I-42d", "property": "spin–orbit splittings at the band edges", "method": {"name": "r²SCAN with spin–orbit coupling", "program": "dft", "known_error": "In our tests on 11 semiconductors with no atom heavier than tellurium, r²SCAN's split-off energies were typically 5% under the measured ones (in Carrier and Wei, arXiv:cond-mat/0403409), while its gaps are usually too narrow, and its spin splittings have had only one test against measurement (Sakano et al., arXiv:1205.3005)."}, "notes": ["The bands, and so the gap, were made self-consistent with spin–orbit coupling, with no atom moved.", "Coordinates of k are in the reciprocal axes of the conventional cell.", "The remaining notes are on the crystal's structure and ground state.", "The gap in r²SCAN is typically 20 to 30% too narrow, by our tests."], "caution": "The crystal's structure or ground state is in some doubt; see the notes after the results.", "structure": {"cell": {"a": 5.818, "c": 7.453}, "sites": [["Ba", "4a", 0, 0, 0], ["Ge", "4b", 0, 0, 0.5], ["N", "8d", 0.3721, 0.25, 0.125]], "relaxed_in": "r²SCAN", "starting_structure": "a calculated one from the Alexandria database"}, "values": {"r²SCAN_gap_without_the_coupling_eV": 2.94, "r²SCAN_gap_with_the_coupling_eV": 2.93, "valence_top_at": "near k = (0.17, 0.17, 0)", "conduction_bottom_at": "near k = (0.44, 0.44, 0.5)", "valence_spin_splitting_meV": 5, "conduction_spin_splitting_meV": 11}, "ground_state": {"method": "r²SCAN", "program": "dft", "energy_above_hull_meV_per_atom": 60, "magnetic_order": "none"}, "notes_on_the_results": {"notes": ["Without the coupling, neither edge is a threefold level that lies clear of the other bands, so no split-off energy is given.", "Spins at the valence edge: the band's two branches lie 4.6 meV apart. The edge is a valley away from the k-points at which time reversal makes them meet, so it has no linear coefficient.", "Spins at the conduction edge: the band's two branches lie 11 meV apart. The edge is a valley away from the k-points at which time reversal makes them meet, so it has no linear coefficient.", "The remaining notes are on the crystal's structure and ground state.", "The crystal lies 60 meV per atom above another structure of this formula, one built by analogy with a form of BaSiN₂, in space group Cmce."]}, "run_times": {"this_property": ["r²SCAN+SOC single point with band energies (8 atoms, 75 k-points, with a search for the band edges over many further k-points): 15 s on 16 vCPUs (AMD EPYC)."]}}